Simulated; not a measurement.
{"material": "Nb(110) on TiAl-ended Ti₃AlN(111) (antiperovskite structure)", "family": "metal films on conducting carbides and nitrides", "design": {"metal": "Nb(110)", "substrate": "Ti3AlN(111):TiAl"}, "interface": "Nb(110) on TiAl-ended Ti₃AlN(111) (antiperovskite structure)", "metal_structure": "bcc", "model": "A clean film on a clean face, at 0 K. It is strained to a common cell with at least six of its atoms to a layer, and never to a smaller one or a multiple of that, even where the two lattices match, so it usually meets the face at many different sites. The work of adhesion is the work to part them, or twice the metal's surface energy if that is less. The contact angle follows from it by the Young–Dupré equation.", "method": "r²SCAN+rVV10 with PAW at 450 eV, in the DFT code. The learned potential PET-MAD searched for the face's reconstruction and the film's placing, and DFT relaxed the lowest that it found, with the ceramic's lower half held and the film's outer layers rigid. There is no dipole correction. Each material's crystal and surface energy, and an insulator's band edges, were calculated once beforehand, and aren't among this design's timed runs.", "check_against_measurements": {"summary": "The work of adhesion was compared with published wetting, mostly read at second hand (Samsonov 1980, Xiao 1996, Nicholas 1998, Frage 2002, and others). Nearly all is of liquid drops, whose works were divided by 0.78, the median ratio of the liquids' measured tensions to the calculated surface energies. Only six pairs on these crystals were scored, too few for a verdict. Changes between Ag, Cu, Co and Ni on TiN were 0.89 J/m² off, against 1.68 for predicting none. The one change of substrate was 2.7 J/m² off, against a single doubtful angle for Co on ZrN, so the least change is supported only for a change of metal. On TiN and TiC, Ag, Cu, Co and Sn came out 0.5 to 1.2 J/m² too high. Pairs that reacted in the laboratory or were disputed were left out, though some are allowed here, such as Co on TiC. The angle was not scored, and the height is unchecked. Those six are all on the rock salt structure. Two that were found later, Cu on Mo₂C and Ag on Ti₂SnC, were missed by 0.1 and 0.2 J/m². The second was calculated to wet fully, so its value is just twice silver's surface energy. The other structures are unchecked, as are films of Sb, Bi and compounds.", "properties": {"work of adhesion": {"bar": "missed, with an error in a change of 1.30 J/m² where at most 0.45 was allowed, on 4 independent changes where 8 were needed", "least_change_taken_as_resolved": "1.5 J/m²"}}}, "warnings": ["This face's ending names its highest atoms, or an ionic crystal's highest cation, which needn't make up its whole outer plane."], "work_of_adhesion_J_per_m2": 4.58, "work_to_part_J_per_m2": 4.58, "work_to_part_before_sides_relax_J_per_m2": 4.75, "work_to_part_by_PET_MAD_J_per_m2": 4.07, "given_back_as_sides_relax_J_per_m2": {"film": 0.08, "ceramic": 0.09}, "contact_angle_degrees": 32, "metal_surface_energy_J_per_m2": 2.48, "ceramic_surface_energy_mean_of_both_faces_J_per_m2": 2.46, "first_layer_above_highest_ceramic_atom_angstrom": 2.3, "first_layer_to_nearest_ceramic_atom": {"Nb–Ti": {"least_angstrom": 2.71, "mean_angstrom": 2.81, "film_atoms": 12, "film_atoms_near_the_least": 12, "near_means_within_angstrom": 0.35}, "Nb–Al": {"least_angstrom": 2.76, "mean_angstrom": 3.13, "film_atoms": 12, "film_atoms_near_the_least": 7, "near_means_within_angstrom": 0.35}, "Nb–N": {"least_angstrom": 3.68, "mean_angstrom": 4.19, "film_atoms": 12, "film_atoms_near_the_least": 3, "near_means_within_angstrom": 0.35}}, "in_the_top_angstrom_of_a_cell_of_the_bare_face": "1 Al and 3 Ti", "area_angstrom2": 87.5, "film_principal_strains": [0.017, -0.0658], "angle_as_laid_between_film_shortest_in_plane_bond_and_face_shortest_repeat_degrees": 0.0, "k_mesh": [5, 2, 1], "crystals": ["Ti₃AlN is indexed in Pm-3m, with a = 4.105 Å, as DFT relaxed it. It started from the Materials Project's entry mp-10675, which PET-MAD relaxed first."], "structure_relaxed_by_PET_MAD": {"cell_angstrom": [[5.805, 0.0, 0.0], [2.902, 15.082, 0.0], [0.0, 0.0, 28.676]], "elements": ["Ti", "Ti", "Ti", "Ti", "Ti", "Ti", "Ti", "Ti", "Ti", "Al", "Al", "Al", "N", "N", "N", "Ti", "Ti", "Ti", "Ti", "Ti", "Ti", "Ti", "Ti", "Ti", "Al", "Al", "Al", "N", "N", "N", "Ti", "Ti", "Ti", "Ti", "Ti", "Ti", "Ti", "Ti", "Ti", "Al", "Al", "Al", "N", "N", "N", "Ti", "Ti", "Ti", "Ti", "Ti", "Ti", "Ti", "Ti", "Ti", "Al", "Al", "Al", "N", "N", "N", "Nb", "Nb", "Nb", "Nb", "Nb", "Nb", "Nb", "Nb", "Nb", "Nb", "Nb", "Nb", "Nb", "Nb", "Nb", "Nb", "Nb", "Nb", "Nb", "Nb", "Nb", "Nb", "Nb", "Nb", "Nb", "Nb", "Nb", "Nb", "Nb", "Nb", "Nb", "Nb", "Nb", "Nb", "Nb", "Nb", "Nb", "Nb", "Nb", "Nb", "Nb", "Nb", "Nb", "Nb", "Nb", "Nb", "Nb", "Nb"], "positions_angstrom": [[2.941, 13.434, 13.544], [3.139, 3.37, 13.56], [5.607, 8.365, 13.534], [4.23, 10.867, 13.624], [4.564, 0.923, 13.541], [1.425, 5.877, 13.432], [7.155, 10.904, 13.536], [1.652, 0.879, 13.628], [4.286, 5.876, 13.466], [5.862, 13.42, 13.607], [6.002, 3.414, 13.526], [2.732, 8.353, 13.543], [2.878, 11.731, 12.379], [3.005, 1.682, 12.357], [5.75, 6.72, 12.311], [5.88, 15.06, 11.204], [5.769, 5.027, 11.128], [2.89, 10.051, 11.179], [7.298, 12.579, 11.141], [1.498, 2.506, 11.178], [4.276, 7.527, 11.154], [4.405, 12.543, 11.208], [4.4, 2.511, 11.145], [1.395, 7.558, 11.13], [5.876, 0.003, 11.177], [2.884, 5.018, 11.135], [5.778, 10.059, 11.175], [5.813, 13.407, 9.977], [5.833, 3.342, 9.964], [2.879, 8.39, 9.96], [5.805, 11.73, 8.767], [5.805, 1.676, 8.767], [2.902, 6.703, 8.767], [4.354, 14.244, 8.767], [4.354, 4.189, 8.767], [7.256, 9.216, 8.767], [7.256, 14.244, 8.767], [1.451, 4.189, 8.767], [4.354, 9.216, 8.767], [2.902, 11.73, 8.767], [2.902, 1.676, 8.767], [5.805, 6.703, 8.767], [5.803, 0.002, 7.55], [2.901, 5.029, 7.55], [5.803, 10.056, 7.55], [2.9, 13.444, 6.321], [2.9, 3.389, 6.321], [5.803, 8.417, 6.321], [4.38, 10.879, 6.323], [4.38, 0.824, 6.323], [1.477, 5.852, 6.323], [7.224, 10.878, 6.322], [1.419, 0.824, 6.322], [4.322, 5.851, 6.322], [5.803, 13.408, 6.433], [5.803, 3.354, 6.433], [2.901, 8.381, 6.433], [2.899, 11.734, 5.5], [2.899, 1.68, 5.5], [5.802, 6.707, 5.5], [4.008, 7.228, 15.894], [6.916, 7.25, 15.876], [5.9, 9.778, 15.983], [4.886, 12.244, 15.978], [8.811, 9.749, 15.954], [7.802, 12.233, 15.928], [6.746, 14.743, 15.962], [5.799, 17.199, 16.037], [9.626, 14.735, 15.983], [8.694, 17.222, 15.965], [7.835, 19.772, 15.907], [10.748, 19.741, 15.894], [2.978, 5.965, 18.382], [5.879, 5.955, 18.388], [4.915, 8.461, 18.396], [3.939, 10.981, 18.44], [7.819, 8.473, 18.387], [6.847, 10.99, 18.407], [5.849, 13.498, 18.399], [4.866, 16.01, 18.424], [8.749, 13.497, 18.394], [7.773, 16.016, 18.451], [6.823, 18.541, 18.407], [9.718, 18.528, 18.404], [3.928, 7.218, 20.845], [6.83, 7.218, 20.845], [5.863, 9.732, 20.845], [4.896, 12.246, 20.845], [8.765, 9.732, 20.845], [7.798, 12.246, 20.845], [6.83, 14.759, 20.845], [5.863, 17.273, 20.845], [9.733, 14.759, 20.845], [8.765, 17.273, 20.845], [7.798, 19.786, 20.845], [10.7, 19.786, 20.845], [2.96, 5.962, 23.176], [5.863, 5.962, 23.176], [4.896, 8.475, 23.176], [3.928, 10.989, 23.176], [7.798, 8.475, 23.176], [6.83, 10.989, 23.176], [5.863, 13.502, 23.176], [4.896, 16.016, 23.176], [8.765, 13.502, 23.176], [7.798, 16.016, 23.176], [6.83, 18.53, 23.176], [9.733, 18.53, 23.176]]}, "structure_relaxed_by_DFT": {"cell_angstrom": [[5.805, 0.0, 0.0], [2.902, 15.082, 0.0], [0.0, 0.0, 28.676]], "elements": ["Ti", "Ti", "Ti", "Ti", "Ti", "Ti", "Ti", "Ti", "Ti", "Al", "Al", "Al", "N", "N", "N", "Ti", "Ti", "Ti", "Ti", "Ti", "Ti", "Ti", "Ti", "Ti", "Al", "Al", "Al", "N", "N", "N", "Ti", "Ti", "Ti", "Ti", "Ti", "Ti", "Ti", "Ti", "Ti", "Al", "Al", "Al", "N", "N", "N", "Ti", "Ti", "Ti", "Ti", "Ti", "Ti", "Ti", "Ti", "Ti", "Al", "Al", "Al", "N", "N", "N", "Nb", "Nb", "Nb", "Nb", "Nb", "Nb", "Nb", "Nb", "Nb", "Nb", "Nb", "Nb", "Nb", "Nb", "Nb", "Nb", "Nb", "Nb", "Nb", "Nb", "Nb", "Nb", "Nb", "Nb", "Nb", "Nb", "Nb", "Nb", "Nb", "Nb", "Nb", "Nb", "Nb", "Nb", "Nb", "Nb", "Nb", "Nb", "Nb", "Nb", "Nb", "Nb", "Nb", "Nb", "Nb", "Nb", "Nb", "Nb"], "positions_angstrom": [[2.921, 13.446, 13.48], [3.193, 3.39, 13.539], [5.594, 8.371, 13.516], [4.219, 10.854, 13.593], [4.588, 0.941, 13.534], [1.503, 5.899, 13.36], [7.135, 10.924, 13.502], [1.628, 0.886, 13.598], [4.364, 5.867, 13.476], [5.834, 13.432, 13.59], [6.033, 3.451, 13.524], [2.726, 8.354, 13.519], [2.87, 11.729, 12.348], [3.017, 1.695, 12.352], [5.777, 6.733, 12.286], [5.898, 15.064, 11.196], [5.779, 5.034, 11.104], [2.893, 10.046, 11.158], [7.306, 12.581, 11.097], [1.507, 2.513, 11.171], [4.264, 7.522, 11.15], [4.42, 12.535, 11.192], [4.422, 2.506, 11.13], [1.382, 7.58, 11.088], [5.884, 0.008, 11.178], [2.907, 5.019, 11.136], [5.778, 10.06, 11.174], [5.809, 13.416, 9.969], [5.845, 3.342, 9.958], [2.882, 8.391, 9.949], [5.805, 11.73, 8.767], [5.805, 1.676, 8.767], [2.902, 6.703, 8.767], [4.354, 14.244, 8.767], [4.354, 4.189, 8.767], [7.256, 9.216, 8.767], [7.256, 14.244, 8.767], [1.451, 4.189, 8.767], [4.354, 9.216, 8.767], [2.902, 11.73, 8.767], [2.902, 1.676, 8.767], [5.805, 6.703, 8.767], [5.803, 0.002, 7.55], [2.901, 5.029, 7.55], [5.803, 10.056, 7.55], [2.9, 13.444, 6.321], [2.9, 3.389, 6.321], [5.803, 8.417, 6.321], [4.38, 10.879, 6.323], [4.38, 0.824, 6.323], [1.477, 5.852, 6.323], [7.224, 10.878, 6.322], [1.419, 0.824, 6.322], [4.322, 5.851, 6.322], [5.803, 13.408, 6.433], [5.803, 3.354, 6.433], [2.901, 8.381, 6.433], [2.899, 11.734, 5.5], [2.899, 1.68, 5.5], [5.802, 6.707, 5.5], [3.901, 7.212, 15.874], [6.806, 7.229, 15.811], [5.839, 9.77, 15.956], [4.864, 12.225, 15.941], [8.754, 9.749, 15.915], [7.78, 12.227, 15.878], [6.738, 14.736, 15.93], [5.787, 17.185, 16.012], [9.614, 14.736, 15.904], [8.677, 17.203, 15.927], [7.815, 19.766, 15.88], [10.72, 19.722, 15.806], [2.947, 5.951, 18.331], [5.839, 5.946, 18.329], [4.898, 8.438, 18.352], [3.912, 10.963, 18.382], [7.802, 8.448, 18.33], [6.823, 10.962, 18.349], [5.838, 13.484, 18.336], [4.848, 16.009, 18.356], [8.737, 13.489, 18.312], [7.759, 16.016, 18.392], [6.786, 18.538, 18.358], [9.688, 18.533, 18.333], [3.916, 7.212, 20.726], [6.818, 7.212, 20.726], [5.851, 9.726, 20.726], [4.883, 12.24, 20.726], [8.753, 9.726, 20.726], [7.786, 12.24, 20.726], [6.818, 14.753, 20.726], [5.851, 17.267, 20.726], [9.721, 14.753, 20.726], [8.753, 17.267, 20.726], [7.786, 19.78, 20.726], [10.688, 19.78, 20.726], [2.948, 5.956, 23.057], [5.851, 5.956, 23.057], [4.883, 8.469, 23.057], [3.916, 10.983, 23.057], [7.786, 8.469, 23.057], [6.818, 10.983, 23.057], [5.851, 13.496, 23.057], [4.883, 16.01, 23.057], [8.753, 13.496, 23.057], [7.786, 16.01, 23.057], [6.818, 18.524, 23.057], [9.721, 18.524, 23.057]]}, "run_times": ["search of a film's placings with PET-MAD (108 atoms): 76 s on 16 vCPUs (AMD EPYC).", "r²SCAN+rVV10 relaxation of a slab, 5 runs (48 to 108 atoms): 30 to 374 s each on 16 vCPUs (AMD EPYC)."]}